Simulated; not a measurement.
{"material": "amorphous SiO₂/largely crystalline HfO₂ with an oxide layer of 50% Dy and 50% Ra", "family": "dipole layers between amorphous silica and largely crystalline hafnia", "design": {"dopant": "Dy", "codopant": "Ra", "share": 50}, "added_cations_1e14_per_cm2": {"Dy": 3.63, "Ra": 3.63}, "method": "Learned potentials made this structure. NEP89 quenched the two films, and PET-MAD relaxed them, and then, with every mass set to 25 u, melted the middle of the stack at 5000 K, held it at 3200 K for 4.5 ps, cooled it to 1400 K in 9 ps and then to 100 K, and relaxed it. r²SCAN in our DFT code at 500 eV (PAW, Γ point, dipole correction) then relaxed it for up to 12 steps, towards 0.12 eV/Å. Atoms tagged 0 stayed where the potentials put them, and those tagged 2 moved as one body. The undoped stacks' and crystalline oxides' values were calculated beforehand in our DFT code, with the same PAW files. A threshold shift is the vacuum step of a blank, which is the same stack with a layer of HfO₂, less this stack's. The learned potential is poor for open 4f shells, so it melted Y in place of Dy, and only the DFT relaxation tells the two apart. There Dy is trivalent, with its 4f electrons held in the core, so their levels are left out of the gap.", "check_against_measurements": "This method missed its check: for six elements, differences between mean shifts were 0.32 V off, where 0.25 was allowed and predicting no change gives 0.44. That supports a large change's direction, and not its size. The other quantities are unchecked. Measured with Dy alone, in other stacks: about −0.25 V from a 1 nm cap, of which an unknown share reached the interface (Van Elshocht et al., Journal of Vacuum Science and Technology B 27, 209, 2009). No measured shift was compared for Ra.", "limits": "There is no silicon channel, gate metal or fixed charge, and the layer was put at the interface by hand. The potentials have no explicit long-range electrostatics. PET-MAD's energies favour large dipoles more than r²SCAN's do, so it probably exaggerates differences between layers. The slab's free faces can set its gap. The melt's height is fixed by an assumed volume for each oxide, which the added thickness mostly repeats.", "note": "This is one small glass. Its step scatters from glass to glass by 0.6 to 1.2 V, depending on the layer, so only the mean of many is a prediction. A state's shares are as our DFT code divides it among the atoms, and another division would give other shares.", "caution": "Some of these results are doubtful; see the notes after them.", "zero_of_the_shifts": "The blank only adds HfO₂ to HfO₂, which should shift nothing, yet its vacuum step lies 0.26 ± 0.05 V from that of the stack with no layer, for an unknown cause. So the zero of these shifts is unsure by about that much, and those from the blank were mostly more negative than the measured ones.", "threshold_shift_of_all_cells_V": {"mean": -0.805, "standard_error": 0.084, "cells": 126, "mean_from_the_stack_with_no_layer": -0.534}, "r2SCAN": {"vacuum_step_hafnia_less_silica_eV": -1.4, "slab_gap_eV": 3.492, "highest_filled_state_shares": {"O": 0.94, "Si": 0.03, "Hf": 0.0, "Ra": 0.01, "Dy": 0.03}, "lowest_empty_state_shares": {"O": 0.44, "Si": 0.0, "Hf": 0.51, "Ra": 0.04, "Dy": 0.01}, "threshold_shift_V": -0.296, "largest_force_left_eV_per_angstrom": 0.115, "dopants": {"Dy": {"effective_coordination_number": 5.07, "oxygen_bond_angstrom": 2.243, "share_of_its_oxygens_on_Si": 0.61, "share_of_its_oxygens_on_Hf": 0.61}, "Ra": {"effective_coordination_number": 6.15, "oxygen_bond_angstrom": 2.769, "share_of_its_oxygens_on_Si": 0.24, "share_of_its_oxygens_on_Hf": 0.84}}, "Si_O_Si_bridges": 41, "oxygens_on_one_Si": 14, "O_O_bonds": 0}, "structure_from_the_learned_potentials": {"cell_angstrom": [10.5, 10.5, 30.0], "elements": "O O O O O Si Si O O O O O O O Si O O Si O O O Si Si Si Si O O Si O O O Si O Si O O O O O O O Si O O O Si O Si O O Si Si O O Si O Si O O Si Si O O O Si O Si O O Si O Si O O O O Hf Hf O Hf Hf O O O O O O O O Hf O O Hf Hf O Hf O Hf Hf O O O Hf O Hf Hf O Hf O Hf O O O O Hf O Hf Hf O Hf O Hf O Hf O O O O O O O O O O O O O O O Hf Hf Hf O O Ra O O Dy O Dy Dy O Dy O O Ra O O O Ra Ra O", "tags": "000100001100000111100001011101001111100100100110101111101101001110011110211212212211111222212122211111211222112122121222111211122212112221212112111111111111111111", "positions_angstrom": [[8.595, 2.858, 5.36], [7.49, 2.323, 7.67], [4.572, 2.184, 7.954], [5.331, 6.301, 10.858], [8.938, 7.068, 8.611], [7.246, 3.088, 6.261], [4.482, 1.883, 6.365], [7.182, 4.684, 6.543], [6.44, 4.558, 18.345], [4.676, 8.735, 10.085], [0.291, 10.341, 8.024], [3.583, 8.041, 5.908], [9.866, 8.601, 6.318], [5.073, 6.066, 6.472], [10.054, 2.414, 5.962], [1.857, 2.141, 11.803], [8.642, 6.715, 14.119], [4.503, 3.108, 9.349], [5.947, 3.831, 9.587], [5.875, 2.416, 5.681], [7.478, 7.368, 6.509], [3.532, 6.531, 6.512], [8.811, 2.454, 8.592], [7.796, 7.93, 14.796], [6.568, 6.095, 7.046], [8.839, 3.653, 9.622], [2.046, 8.077, 10.37], [6.488, 4.186, 16.683], [2.935, 6.519, 8.032], [2.653, 0.046, 10.302], [10.207, 0.818, 5.624], [3.209, 9.513, 6.495], [8.263, 7.746, 16.379], [1.145, 6.901, 11.085], [8.574, 2.863, 12.299], [7.614, 5.236, 11.037], [9.016, 1.133, 9.513], [2.65, 5.409, 5.698], [6.499, 6.269, 8.667], [3.013, 0.848, 15.179], [4.184, 0.282, 6.12], [2.167, 3.931, 6.239], [3.548, 4.423, 9.64], [8.343, 9.506, 8.137], [10.048, 2.59, 7.572], [8.896, 7.774, 10.143], [0.022, 8.471, 18.692], [9.527, 10.202, 9.034], [9.996, 7.181, 11.246], [0.786, 3.398, 5.536], [5.748, 7.866, 10.932], [3.064, 1.257, 11.298], [9.671, 9.232, 10.274], [10.174, 4.67, 11.68], [6.35, 5.336, 10.018], [2.064, 4.099, 7.873], [3.128, 9.129, 9.701], [4.256, 2.068, 10.56], [1.741, 9.798, 5.9], [8.782, 4.081, 11.201], [8.673, 8.107, 7.342], [3.147, 9.31, 8.098], [1.257, 5.71, 10.01], [3.931, 9.063, 14.335], [4.92, 7.852, 13.806], [3.262, 2.797, 5.834], [2.335, 5.307, 8.944], [5.523, 5.397, 16.225], [1.542, 6.804, 12.656], [3.001, 10.328, 13.891], [7.36, 8.023, 10.607], [0.245, 10.005, 6.434], [3.901, 2.762, 24.574], [4.532, 1.129, 18.625], [0.565, 4.811, 14.453], [1.46, 2.761, 24.634], [1.173, 0.025, 18.86], [2.609, 4.511, 24.209], [9.109, 8.01, 22.62], [1.362, 7.311, 17.482], [0.021, 6.26, 23.11], [9.15, 9.766, 24.57], [5.332, 6.687, 20.917], [3.855, 4.018, 18.331], [10.125, 2.652, 20.924], [5.079, 9.585, 20.914], [2.646, 6.652, 19.182], [9.149, 2.765, 24.572], [6.708, 2.763, 24.627], [2.608, 1.01, 24.208], [6.389, 1.013, 22.809], [8.187, 7.373, 19.43], [7.855, 4.512, 24.201], [5.686, 2.711, 19.016], [1.46, 9.759, 24.633], [0.022, 2.762, 23.104], [9.112, 1.019, 22.616], [4.447, 5.881, 17.839], [3.795, 0.768, 20.506], [0.806, 7.253, 15.446], [9.623, 10.138, 16.198], [1.815, 9.418, 17.184], [2.608, 8.009, 24.21], [7.451, 2.142, 19.715], [2.327, 5.86, 14.61], [5.27, 6.263, 23.1], [6.385, 4.513, 22.81], [7.856, 8.012, 24.202], [1.5, 1.514, 17.339], [8.809, 9.188, 17.692], [3.861, 1.013, 22.622], [0.157, 5.776, 17.702], [6.709, 6.263, 24.626], [3.902, 9.765, 24.58], [9.694, 8.129, 20.579], [3.86, 8.017, 22.623], [3.696, 7.805, 20.463], [7.858, 1.013, 24.2], [1.137, 1.012, 22.818], [0.024, 9.76, 23.103], [10.496, 6.363, 20.987], [0.845, 0.482, 15.707], [7.945, 4.063, 16.068], [5.271, 2.762, 23.101], [4.863, 2.58, 20.834], [6.95, 9.572, 18.267], [5.731, 2.707, 16.729], [1.135, 4.513, 22.823], [1.462, 6.26, 24.64], [3.904, 6.263, 24.576], [0.116, 9.91, 20.957], [6.709, 9.763, 24.628], [4.982, 7.719, 18.698], [4.072, 6.528, 13.8], [9.106, 4.518, 22.617], [3.858, 4.516, 22.62], [9.15, 6.262, 24.581], [2.063, 1.47, 19.987], [1.137, 8.007, 22.821], [8.957, 1.04, 20.511], [5.27, 9.763, 23.104], [6.597, 8.479, 19.956], [2.992, 4.094, 15.107], [6.386, 8.014, 22.811], [8.476, 4.744, 20.081], [6.157, 7.928, 14.896], [10.388, 1.813, 14.664], [9.581, 5.539, 15.787], [9.658, 0.437, 18.729], [0.402, 3.182, 12.964], [10.381, 8.086, 13.539], [8.397, 9.21, 14.004], [3.349, 2.67, 16.528], [3.069, 6.558, 16.554], [1.424, 9.856, 13.923], [1.894, 4.137, 20.174], [8.033, 9.624, 20.747], [5.614, 8.37, 12.459], [2.768, 9.5, 19.828], [4.642, 9.603, 16.906], [7.857, 1.377, 14.302], [3.715, 0.48, 12.616]]}, "structure_after_r2SCAN": {"cell_angstrom": [10.5, 10.5, 30.0], "elements": "O O O O O Si Si O O O O O O O Si O O Si O O O Si Si Si Si O O Si O O O Si O Si O O O O O O O Si O O O Si O Si O O Si Si O O Si O Si O O Si Si O O O Si O Si O O Si O Si O O O O Hf Hf O Hf Hf O O O O O O O O Hf O O Hf Hf O Hf O Hf Hf O O O Hf O Hf Hf O Hf O Hf O O O O Hf O Hf Hf O Hf O Hf O Hf O O O O O O O O O O O O O O O Hf Hf Hf O O Ra O O Dy O Dy Dy O Dy O O Ra O O O Ra Ra O", "tags": "000100001100000111100001011101001111100100100110101111101101001110011110211212212211111222212122211111211222112122121222111211122212112221212112111111111111111111", "positions_angstrom": [[8.595, 2.858, 5.36], [7.49, 2.323, 7.67], [4.572, 2.184, 7.954], [5.293, 6.305, 10.841], [8.938, 7.068, 8.611], [7.246, 3.088, 6.261], [4.482, 1.883, 6.365], [7.182, 4.684, 6.543], [6.209, 4.626, 18.495], [4.66, 8.754, 10.084], [0.291, 10.341, 8.024], [3.583, 8.041, 5.908], [9.866, 8.601, 6.318], [5.073, 6.066, 6.472], [10.054, 2.414, 5.962], [1.77, 2.203, 11.678], [8.515, 6.713, 14.106], [4.486, 3.098, 9.359], [5.923, 3.832, 9.597], [5.875, 2.416, 5.681], [7.478, 7.368, 6.509], [3.532, 6.531, 6.512], [8.811, 2.454, 8.592], [7.742, 7.971, 14.796], [6.568, 6.095, 7.046], [8.808, 3.675, 9.593], [2.031, 8.09, 10.36], [6.302, 4.281, 16.832], [2.935, 6.519, 8.032], [2.615, 0.059, 10.273], [10.207, 0.818, 5.624], [3.209, 9.513, 6.495], [8.262, 7.828, 16.361], [1.13, 6.912, 11.078], [8.566, 2.906, 12.261], [7.584, 5.251, 11.031], [9.011, 1.134, 9.511], [2.65, 5.409, 5.698], [6.499, 6.269, 8.667], [2.859, 0.865, 15.219], [4.184, 0.282, 6.12], [2.167, 3.931, 6.239], [3.531, 4.415, 9.654], [8.343, 9.506, 8.137], [10.048, 2.59, 7.572], [8.869, 7.778, 10.145], [-0.346, 8.461, 18.702], [9.527, 10.202, 9.034], [9.975, 7.186, 11.234], [0.786, 3.398, 5.536], [5.714, 7.869, 10.939], [2.981, 1.28, 11.271], [9.643, 9.238, 10.279], [10.155, 4.713, 11.628], [6.32, 5.343, 10.016], [2.064, 4.099, 7.873], [3.112, 9.14, 9.701], [4.229, 2.062, 10.576], [1.741, 9.798, 5.9], [8.766, 4.109, 11.171], [8.673, 8.107, 7.342], [3.147, 9.31, 8.098], [1.245, 5.736, 9.984], [3.858, 9.121, 14.333], [4.859, 7.9, 13.839], [3.262, 2.797, 5.834], [2.335, 5.307, 8.944], [5.345, 5.494, 16.354], [1.526, 6.823, 12.64], [2.858, 10.35, 13.929], [7.33, 8.028, 10.609], [0.245, 10.005, 6.434], [3.544, 2.748, 24.618], [4.303, 1.183, 18.669], [0.519, 4.84, 14.404], [1.102, 2.747, 24.679], [0.909, 0.089, 18.899], [2.251, 4.496, 24.253], [8.752, 7.996, 22.664], [1.107, 7.337, 17.512], [-0.337, 6.246, 23.154], [8.792, 9.751, 24.614], [4.887, 6.61, 20.986], [3.612, 4.056, 18.419], [9.881, 2.595, 20.997], [4.761, 9.562, 20.961], [2.35, 6.698, 19.184], [8.792, 2.751, 24.617], [6.35, 2.748, 24.671], [2.25, 0.996, 24.252], [6.031, 0.999, 22.853], [7.806, 7.205, 19.699], [7.497, 4.498, 24.246], [5.432, 2.787, 19.127], [1.102, 9.745, 24.677], [-0.335, 2.748, 23.148], [8.754, 1.004, 22.661], [4.197, 5.915, 17.936], [3.524, 0.782, 20.519], [0.658, 7.244, 15.434], [9.285, 10.439, 16.195], [1.422, 9.443, 17.176], [2.251, 7.995, 24.254], [7.178, 2.159, 19.797], [2.269, 5.896, 14.683], [4.913, 6.249, 23.144], [6.027, 4.499, 22.854], [7.498, 7.997, 24.246], [1.283, 1.533, 17.35], [8.604, 9.36, 17.65], [3.504, 0.999, 22.667], [-0.064, 5.772, 17.673], [6.351, 6.249, 24.67], [3.544, 9.751, 24.624], [9.366, 8.09, 20.618], [3.502, 8.002, 22.667], [3.389, 7.836, 20.507], [7.5, 0.999, 24.244], [0.779, 0.997, 22.863], [-0.334, 9.746, 23.148], [10.25, 6.382, 21.038], [0.647, 0.519, 15.712], [7.78, 4.191, 16.251], [4.913, 2.748, 23.145], [4.539, 2.592, 20.912], [6.718, 9.503, 18.243], [5.546, 2.801, 16.846], [0.777, 4.499, 22.867], [1.104, 6.246, 24.685], [3.547, 6.249, 24.621], [-0.206, 9.893, 21.0], [6.352, 9.749, 24.672], [4.7, 7.746, 18.773], [4.014, 6.571, 13.877], [8.748, 4.504, 22.662], [3.5, 4.502, 22.664], [8.792, 6.248, 24.626], [1.806, 1.507, 20.015], [0.779, 7.992, 22.865], [8.664, 1.047, 20.577], [4.913, 9.749, 23.148], [6.326, 8.469, 19.951], [2.903, 4.163, 15.288], [6.029, 7.999, 22.855], [8.639, 4.646, 19.678], [6.101, 8.018, 14.918], [10.326, 1.864, 14.589], [9.472, 5.516, 15.716], [9.411, 0.517, 18.775], [0.361, 3.214, 12.926], [10.305, 8.048, 13.518], [8.382, 9.216, 13.978], [3.183, 2.656, 16.658], [2.886, 6.679, 16.606], [1.293, 9.84, 13.955], [1.766, 4.177, 20.379], [7.731, 9.639, 20.738], [5.545, 8.356, 12.463], [2.495, 9.542, 19.78], [4.356, 9.595, 16.963], [7.766, 1.43, 14.236], [3.525, 0.522, 12.637]]}, "notes_on_the_results": {"known_limit": "Where our DFT code holds a lanthanide's 4f shell in the core, it uses pslibrary's PAW files with an added f projector. That projector was set by agreement with VASP, so a repeat in VASP isn't wholly independent. "}, "run_times": ["melt and quench of 2 cells with the learned potential PET-MAD, 64 runs (162 atoms): 3,016 to 5,166 s each on 4 vCPUs (AMD EPYC, Intel Xeon).", "r²SCAN relaxation in our DFT code, 126 runs (162 atoms): 286 to 3,027 s each on 16 vCPUs (AMD EPYC, Intel Xeon).", "HSE06 single point in our DFT code, 4 runs (162 atoms): 567 to 840 s each on 16 vCPUs (AMD EPYC)."]}